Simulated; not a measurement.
{"formula": "CaLa2Co2", "space_group": "Cmmm", "property": "orbital make-up of the electronic states", "method": {"name": "r²SCAN, with Löwdin's projections of the states", "program": "our DFT code", "known_error": "In our tests on 61 crystals, our DFT code and VASP agreed within 0.05 eV on a centre and 1 point on a share nine times in ten, but another choice of orbitals often changes a share by 10 to 60% of itself, and typically moves a centre by 0.1 eV, or by 0.3 for an early metal's d and 0.7 for a metal's p."}, "notes": ["Our DFT code projects the states on free atoms' orbitals, made orthogonal by Löwdin's method, and our own script averages over energy, so counts and shares are approximate.", "A shell's centre is the mean energy of the middle 80% of its filled states, over all its element's atoms, and its marks are the means around their 10% and 90% points. Its count includes its share of the bonds, so a formally empty shell has one too.", "Energies are from the Fermi level, and states are counted down to −12 eV, or −17 for La 5d. A shell may have gaps between its marks, so its centre is a mean and needn't be a level. Weight in a distant band can pull a mark far out, and the centre too.", "Densities of states are of both spins, and are converged to about 5%, except beside narrow peaks and in dips. Those at the Fermi level are averaged over about 0.1 eV, so beside a steep edge they take in its tail.", "The rest of the states lies in shells that aren't named, such as most elements' outer s, or in no orbital, as between the atoms. Most metals' empty p shells aren't projected on, so their neighbours' counts and shares take in part of that weight.", "The empty d shell of Ca is projected on for the shares, and not for the counts.", "The d shells of Ca and La are wide enough to take in part of the neighbours' states, so their weight in the filled states and at the Fermi level can be too high.", "The f shell of La is empty in the free atom, so its count is mixed in from other states, and its weight in the filled states and at the Fermi level depends much on the projection.", "The remaining notes are on the crystal's structure and ground state.", "r²SCAN puts the magnetic metals Cr, Fe and Co too low in energy beside many of their compounds, so one that has been made can seem unstable, most of all where that element is among its competing phases.", "r²SCAN can give a metal moments that are too large, or that the real one lacks, and can choose the wrong order."], "values": {"filled_shells": {"La 5d": {"electrons_per_atom": 2.4, "centre_eV": -1.58, "lower_mark_eV": -3.4, "upper_mark_eV": -0.3}, "La 4f": {"electrons_per_atom": 0.2, "centre_eV": -1.33, "lower_mark_eV": -3.0, "upper_mark_eV": -0.2}, "Co 3d": {"electrons_per_atom": 7.8, "centre_eV": -2.14, "lower_mark_eV": -3.6, "upper_mark_eV": -0.8}}, "states_at_the_fermi_level_per_eV_per_atom": 0.62, "mean_states_per_eV_per_atom_in_ranges_from_the_fermi_level": {"−1.5 to 0 eV": 1.09, "−0.3 to 0 eV": 0.77, "0 to 0.3 eV": 0.77, "0 to 1.5 eV": 1.38}, "shares_at_the_fermi_level_percent": {"La 5d": 36, "Co 3d": 21, "Ca 3d": 18, "La 4f": 3, "the rest": 23}, "states_at_the_fermi_level_per_eV_per_atom_of_its_element": {"Ca 3d": 0.56, "La 5d": 0.55, "La 4f": 0.049, "Co 3d": 0.32}}, "structure": {"cell": {"a": 4.006, "b": 17.764, "c": 4.074}, "sites": [["Ca", "2a", 0, 0, 0], ["La", "4j", 0, 0.343, 0.5], ["Co", "4i", 0, 0.2206, 0]], "relaxed_in": "r²SCAN", "starting_structure": "a calculated one from the Alexandria database"}, "ground_state": {"method": "r²SCAN", "program": "our DFT code", "energy_above_hull_meV_per_atom": 84, "magnetic_order": "antiferromagnetic"}, "notes_on_the_results": {"notes": ["Within 1.5 eV of the Fermi level the density of states, per eV and atom and averaged over about 0.1 eV, is highest (1.97) at +1.25 eV. Within 1.5 eV of the Fermi level it is lowest (0.62) at the Fermi level."]}, "run_times": {"this_property": ["Our DFT code, r²SCAN single point with density of states, 2 runs (10 atoms, 405 k-points, 2,312-point k-mesh for the density of states, spin-polarised): 85 to 93 s each on 16 vCPUs (AMD EPYC).", "Of these, the runs added for the analysis of the shells (methods run: r²SCAN) used 25 vCPU-minutes.", "Of these, the runs added for the analysis of the Fermi level (methods run: r²SCAN) used 23 vCPU-minutes.", "A calculation may also rest on runs that weren't added for it."]}}